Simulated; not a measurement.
{"formula": "La5CrPb3", "space_group": "P-62m", "property": "altermagnetism and spin splitting", "method": {"name": "r²SCAN", "program": "dft", "known_error": "Its classing of a given order agreed with a second analysis for all 137 antiferromagnets in our tests, so it is as sure as the calculated order and structure."}, "notes": ["These values belong to the calculated collinear order, which may well not be the real one, and another order would have others.", "The values leave out spin–orbit coupling.", "The remaining notes are on the crystal's structure and ground state.", "r²SCAN puts the magnetic metals Cr, Fe and Co too low in energy beside many of their compounds, so one that has been made can seem unstable, most of all where that element is among its competing phases.", "r²SCAN can give a metal moments that are too large, or that the real one lacks, and can choose the wrong order."], "values": {"is_altermagnet": false, "largest_spin_moment_within_a_sphere_μB": 3.76, "best_other_order_less_best_altermagnet_meV_per_magnetic_atom": -114}, "structure": {"cell": {"a": 9.848, "c": 6.972}, "sites": [["La", "3f", 0.258, 0, 0], ["La", "3g", 0.705, 0, 0.5], ["La", "4h", "1/3", "2/3", 0.2332], ["Cr", "2e", 0, 0, 0.3142], ["Pb", "3f", 0.6149, 0, 0], ["Pb", "3g", 0.3618, 0, 0.5]], "relaxed_in": "r²SCAN", "starting_structure": "a calculated one from the Materials Project"}, "ground_state": {"method": "r²SCAN", "program": "dft", "energy_above_hull_meV_per_atom": 135, "magnetic_order": "antiferromagnetic"}, "notes_on_the_results": {"notes": ["In the calculated order, spins are opposed in all of the Cr–Cr pairs at 2.59 Å. The real crystal's pattern can be another.", "It isn't an altermagnet, since a translation takes one spin's atoms to the other's, which makes the two spins' bands the same at every k-point. Of the orders that were searched, the best altermagnet lies 114 meV per Cr higher.", "The remaining notes are on the crystal's structure and ground state.", "The crystal's relaxation began in space group P6_3/mcm with 18 atoms in the primitive cell, and didn't keep that symmetry.", "Against the structure on which the magnetic orders were first compared, the lowest one's relaxation shifts atoms by up to 0.44 Å."]}}